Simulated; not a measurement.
{"formula": "La11Co4Ge6", "space_group": "C2/m", "property": "electric field gradients and quadrupole couplings", "method": {"name": "r²SCAN", "program": "dft", "known_error": "In our tests on 74 crystals, none a known magnet or with a U, 83 quadrupole couplings lay typically 10% from the measured ones, but small ones can be far off, and in four salts with nearly degenerate d orbitals Fe's Mössbauer splittings were mostly 1.6 to 3 times too large."}, "notes": ["The gradients are for atoms at rest. Vzz is the tensor's principal value of largest size. A coupling is the size of eQVzz/h, for the isotope's tabulated quadrupole moment Q (Stone, IAEA, INDC(NDS)-0833, 2021). A site's number counts its element's sites in the structure's order.", "The gradients are those of the magnetic state, whose order, uneven filling of the orbitals or slight distortion can give a site a gradient or an asymmetry that the structure's symmetry forbids. Where it makes a site's atoms differ, the largest is given. An NQR line leaves out the hyperfine field of that order, which would split it.", "The remaining notes are on the crystal's structure and ground state.", "r²SCAN puts the magnetic metals Cr, Fe and Co too low in energy beside many of their compounds, so one that has been made can seem unstable, most of all where that element is among its competing phases.", "r²SCAN can give a metal moments that are too large, or that the real one lacks, and can choose the wrong order."], "caution": "Some of these results are doubtful; see the notes after them.", "structure": {"cell": {"a": 18.733, "b": 4.357, "c": 14.213, "beta": 105.57}, "sites": [["La", "2a", 0, 0, 0], ["La", "4i", 0.093, 0, 0.2883], ["La", "4i", 0.1415, 0, 0.8498], ["La", "4i", 0.215, 0, 0.6005], ["La", "4i", 0.3415, 0, 0.8979], ["La", "4i", 0.4522, 0, 0.3755], ["Co", "4i", 0.0546, 0, 0.4784], ["Co", "4i", 0.2431, 0, 0.0345], ["Ge", "4i", 0.261, 0, 0.2306], ["Ge", "4i", 0.3712, 0, 0.5466], ["Ge", "4i", 0.4873, 0, 0.1519]], "relaxed_in": "r²SCAN", "starting_structure": "a guess, made by putting other elements into another crystal's structure, and relaxing or resizing it with learned potentials"}, "values": {"sites": {"La1": {"Vzz_1e21_V_per_m2": 32.5, "asymmetry": 0.15, "isotope": "139La", "quadrupole_coupling_size_MHz": 162, "highest_NQR_line_MHz": 34.6}, "La2": {"Vzz_1e21_V_per_m2": 10.6, "asymmetry": 0.05, "isotope": "139La", "quadrupole_coupling_size_MHz": 52.8, "highest_NQR_line_MHz": 11.3}, "La3": {"Vzz_1e21_V_per_m2": 14.8, "asymmetry": 0.17, "isotope": "139La", "quadrupole_coupling_size_MHz": 73.6, "highest_NQR_line_MHz": 15.7}, "La4": {"Vzz_1e21_V_per_m2": 7.98, "asymmetry": 0.45, "isotope": "139La", "quadrupole_coupling_size_MHz": 39.7, "highest_NQR_line_MHz": 8.34}, "La5": {"Vzz_1e21_V_per_m2": 2.81, "asymmetry": 0.08, "isotope": "139La", "quadrupole_coupling_size_MHz": 14.0, "highest_NQR_line_MHz": 2.99}, "La6": {"Vzz_1e21_V_per_m2": -7.64, "asymmetry": 0.87, "isotope": "139La", "quadrupole_coupling_size_MHz": 38.0, "highest_NQR_line_MHz": 7.5}, "Co1": {"Vzz_1e21_V_per_m2": 3.81, "asymmetry": 0.52, "Vzz_axis": "at 84° to its shortest bond (to Co)", "isotope": "59Co", "quadrupole_coupling_size_MHz": 38.7, "highest_NQR_line_MHz": 8.07}, "Co2": {"Vzz_1e21_V_per_m2": 2.71, "asymmetry": 0.93, "Vzz_axis": "at 86° to its shortest bond (to Co)", "isotope": "59Co", "quadrupole_coupling_size_MHz": 27.5, "highest_NQR_line_MHz": 5.35}, "Ge1": {"Vzz_1e21_V_per_m2": -3.35, "asymmetry": 0.5, "isotope": "73Ge", "quadrupole_coupling_size_MHz": 15.9, "highest_NQR_line_MHz": 2.59}, "Ge2": {"Vzz_1e21_V_per_m2": -1.48, "asymmetry": 0.9, "isotope": "73Ge", "quadrupole_coupling_size_MHz": 7.02, "highest_NQR_line_MHz": 1.09}, "Ge3": {"Vzz_1e21_V_per_m2": 3.99, "asymmetry": 0.5, "isotope": "73Ge", "quadrupole_coupling_size_MHz": 18.9, "highest_NQR_line_MHz": 3.09}}}, "ground_state": {"method": "r²SCAN", "program": "dft", "energy_above_hull_meV_per_atom": 34, "magnetic_order": "ferrimagnetic", "kind_of_order_is_decided_in_this_method": false}, "notes_on_the_results": {"notes": ["By Löwdin's projections, Co1's d orbitals hold 7.81 electrons, and dxy + dx²−y² − (dxz + dyz)/2 − dz² is −0.14, with z along the axis of Vzz; Co2's d orbitals hold 7.75 electrons, and dxy + dx²−y² − (dxz + dyz)/2 − dz² is −0.16, with z along the axis of Vzz. These counts move charge from anions to cations, so they compare only between sites with like neighbours, and to about 0.03 electron. A positive imbalance makes Vzz more positive, but uneven p orbitals, which aren't counted, often outweigh it.", "At La1, La2, La3, La4, La5, La6, Ge1, Ge2 and Ge3, a coarser mesh of k-points may change the gradient by up to a quarter, or by 0.04 × 10²¹ V/m² where it is small.", "Where the asymmetry is near 1, Vzz's sign and axis say little.", "The remaining notes are on the crystal's structure and ground state.", "The magnetic order is undecided, since the lowest states are too close to rank with confidence."]}, "run_times": {"this_property": ["r²SCAN single point with electric field gradients (21 atoms, 400 k-points, spin-polarised): 13 min on 16 vCPUs (Intel Xeon).", "r²SCAN single point with electric field gradients (21 atoms, 192 k-points, spin-polarised): 18 min on 32 vCPUs (Intel Xeon).", "r²SCAN single point (21 atoms, 192 k-points, spin-polarised): 20 min on 32 vCPUs (Intel Xeon).", "Together these used 23 vCPU-hours."]}}